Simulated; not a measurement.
{"formula": "Sr3Cu11", "space_group": "Immm", "property": "orbital make-up of the electronic states", "method": {"name": "r²SCAN, with Löwdin's projections of the states", "program": "our DFT code", "known_error": "In our tests on 61 crystals, our DFT code and VASP agreed within 0.05 eV on a centre and 1 point on a share nine times in ten, but another choice of orbitals often changes a share by 10 to 60% of itself, and typically moves a centre by 0.1 eV, or by 0.3 for an early metal's d and 0.7 for a metal's p."}, "notes": ["Our DFT code projects the states on free atoms' orbitals, made orthogonal by Löwdin's method, and our own script averages over energy, so counts and shares are approximate.", "A shell's centre is the mean energy of the middle 80% of its filled states, over all its element's atoms, and its marks are the means around their 10% and 90% points. Its count includes its share of the bonds, so a formally empty shell has one too.", "Energies are from the Fermi level, and states are counted down to −12 eV. A shell may have gaps between its marks, so its centre is a mean and needn't be a level. Weight in a distant band can pull a mark far out, and the centre too.", "Densities of states are of both spins, and are converged to about 5%, except beside narrow peaks and in dips. Those at the Fermi level are averaged over about 0.1 eV, so beside a steep edge they take in its tail.", "The empty d shell of Sr is projected on for the shares, and not for the counts.", "The d shell of Sr is wide enough to take in part of the neighbours' states, so its weight at the Fermi level can be too high."], "caution": "Some of these results are doubtful; see the notes after them.", "values": {"filled_shells": {"Cu 3d": {"electrons_per_atom": 9.8, "centre_eV": -3.0, "lower_mark_eV": -4.1, "upper_mark_eV": -2.0}}, "states_at_the_fermi_level_per_eV_per_atom": 0.34, "mean_states_per_eV_per_atom_in_ranges_from_the_fermi_level": {"−1.5 to 0 eV": 0.35, "−0.3 to 0 eV": 0.32, "0 to 0.3 eV": 0.35, "0 to 1.5 eV": 0.44}, "shares_at_the_fermi_level_percent": {"Sr 4d": 28, "Cu 3d": 18, "the rest": 54}, "states_at_the_fermi_level_per_eV_per_atom_of_its_element": {"Sr 4d": 0.44, "Cu 3d": 0.079}}, "structure": {"cell": {"a": 4.127, "b": 9.976, "c": 12.256}, "sites": [["Sr", "2a", 0, 0, 0], ["Sr", "4i", 0, 0, 0.307], ["Cu", "2d", 0.5, 0, 0.5], ["Cu", "4h", 0, 0.2218, 0.5], ["Cu", "8l", 0, 0.283, 0.1038], ["Cu", "8l", 0, 0.2939, 0.3044]], "relaxed_in": "r²SCAN", "starting_structure": "a calculated one from the Alexandria database"}, "ground_state": {"method": "r²SCAN", "program": "our DFT code", "energy_above_hull_meV_per_atom": 40, "magnetic_order": "none"}, "notes_on_the_results": {"notes": ["Within 1.5 eV of the Fermi level the density of states, per eV and atom and averaged over about 0.1 eV, is highest (0.52) at +1.05 eV. Within 1.5 eV of the Fermi level it is lowest (0.27) at −1.25 eV.", "The rest of the states lies in shells that aren't named, such as most elements' outer s, or in no orbital, as between the atoms. At the Fermi level it is so large that the named shells are a poor description. Most metals' empty p shells aren't projected on, so their neighbours' counts and shares take in part of that weight."]}, "run_times": {"this_property": ["Our DFT code, r²SCAN single point with density of states, 2 runs (14 atoms, 9×9×9 k-mesh, 17×17×17 k-mesh for the density of states): 1.9 min each on 16 vCPUs (AMD EPYC).", "Of these, the runs added for the analysis of the shells (methods run: r²SCAN) used 30 vCPU-minutes.", "Of these, the runs added for the analysis of the Fermi level (methods run: r²SCAN) used 30 vCPU-minutes.", "A calculation may also rest on runs that weren't added for it."]}}